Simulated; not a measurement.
{"series": "A free film of ZrO2 with faces that come from the fluorite cube's {110}, 8 layers of cations thick, at its crystal's own lattice, with 1 × (O replaced by NH) on each face of the cell", "what_changes": "the phase and its face", "about": "These values are gathered from the members' own records, and the series may have further members that aren't given here. A pair of members is compared in the methods that have both. The methods disagree on it if two put it in opposite orders, each by more than any stated margin, and it's otherwise too close to tell if one is within that margin. Signs are counted likewise. A percentage is null where the mean size is within the margin. Agreement between methods doesn't show that they're right.", "quantities": [{"quantity": "the mean surface energy of its two faces, against free NH3 and H2O at 0 K, in J/m²", "methods_and_checks": ["Single points, in VASP unless another code is named, on r²SCAN+rVV10 structures that the learned potential PET-MAD searched, at 0 K with static nuclei. One-shot HSE06 is HSE06's energy and levels on r²SCAN+rVV10's orbitals, without self-consistency. It hasn't been checked against measurements. A search with twice the effort, from another seed, found a lower form, by over 0.02 J/m², in 3 of 34 films with an ending or moved ions that keep their phase. The largest gain was 0.09 J/m², or 8% of their mean surface energy. The records give the forms so found, but a film with no such start may have missed as much."], "members": [{"member": "monoclinic (P2₁/c), (-101)", "r²SCAN+rVV10": 2.148, "r²SCAN": 1.943, "PBEsol": 1.818, "LDA": 2.026, "one-shot HSE06": 1.805, "HSE06": 1.805}, {"member": "monoclinic (P2₁/c), (011)", "r²SCAN+rVV10": 2.243, "r²SCAN": 2.045, "PBEsol": 1.916, "LDA": 2.126, "one-shot HSE06": 1.914, "HSE06": 1.916}, {"member": "monoclinic (P2₁/c), (110)", "r²SCAN+rVV10": 2.21, "r²SCAN": 2.003, "PBEsol": 1.835, "LDA": 2.019, "one-shot HSE06": 1.85, "HSE06": 1.849}, {"member": "polar orthorhombic (Pca2₁), (011)", "note": "A film that we count as having left this phase is 0.33 J/m² lower in r²SCAN+rVV10. Its faces have over 11 μC/cm² of uncancelled charge. Any faces with which it leaves its phase are passed over, so its faces needn't be those that it has at other thicknesses. The bare film that its change counts from is only metastable, 0.37 J/m² over one that has left the phase, in r²SCAN+rVV10."}, {"member": "polar orthorhombic (Pca2₁), (101)", "note": "A film that we count as having left this phase is 0.14 J/m² lower in r²SCAN+rVV10. Its faces have over 11 μC/cm² of uncancelled charge. Any faces with which it leaves its phase are passed over, so its faces needn't be those that it has at other thicknesses. The bare film that its change counts from is only metastable, 0.24 J/m² over one that has left the phase, in r²SCAN+rVV10."}, {"member": "polar orthorhombic (Pca2₁), (110)", "r²SCAN+rVV10": 2.388, "r²SCAN": 2.172, "PBEsol": 1.996, "LDA": 2.183, "one-shot HSE06": 2.011, "HSE06": 2.01}, {"member": "tetragonal (P4₂/nmc), (100)", "note": "A film that we count as having left this phase is 0.10 J/m² lower in r²SCAN+rVV10.", "r²SCAN+rVV10": 2.199, "r²SCAN": 1.971, "PBEsol": 1.803, "LDA": 2.07, "one-shot HSE06": 1.819, "HSE06": 1.818}, {"member": "tetragonal (P4₂/nmc), (112)", "note": "The bare film that its change counts from is only metastable, 0.11 J/m² over one that has left the phase, in r²SCAN+rVV10.", "r²SCAN+rVV10": 2.305, "r²SCAN": 2.076, "PBEsol": 1.9, "LDA": 2.16, "one-shot HSE06": 1.911, "HSE06": 1.912}], "agreement": {"margin": 0.02, "all methods": {"on_each_member's_sign": {"agree": 6, "disagree": 0}, "on_each_pair's_order": {"agree": 11, "disagree": 1, "too_close_to_tell": 3}}, "r²SCAN against r²SCAN+rVV10": {"on_each_member's_sign": {"agree": 6, "disagree": 0}, "on_each_pair's_order": {"agree": 14, "disagree": 0, "too_close_to_tell": 1}, "mean_difference": -0.214, "mean_absolute_difference_as_percent_of_the_mean_size": 9.5, "mean_absolute_difference_in_changes_between_members_as_percent_of_their_mean_size": 15.0}, "PBEsol against r²SCAN+rVV10": {"on_each_member's_sign": {"agree": 6, "disagree": 0}, "on_each_pair's_order": {"agree": 11, "disagree": 0, "too_close_to_tell": 4}, "mean_difference": -0.371, "mean_absolute_difference_as_percent_of_the_mean_size": 16.5, "mean_absolute_difference_in_changes_between_members_as_percent_of_their_mean_size": 39.0}, "LDA against r²SCAN+rVV10": {"on_each_member's_sign": {"agree": 6, "disagree": 0}, "on_each_pair's_order": {"agree": 13, "disagree": 0, "too_close_to_tell": 2}, "mean_difference": -0.152, "mean_absolute_difference_as_percent_of_the_mean_size": 6.7, "mean_absolute_difference_in_changes_between_members_as_percent_of_their_mean_size": 42.7}, "one-shot HSE06 against r²SCAN+rVV10": {"on_each_member's_sign": {"agree": 6, "disagree": 0}, "on_each_pair's_order": {"agree": 12, "disagree": 0, "too_close_to_tell": 3}, "mean_difference": -0.364, "mean_absolute_difference_as_percent_of_the_mean_size": 16.2, "mean_absolute_difference_in_changes_between_members_as_percent_of_their_mean_size": 29.2}, "HSE06 against r²SCAN+rVV10": {"on_each_member's_sign": {"agree": 6, "disagree": 0}, "on_each_pair's_order": {"agree": 12, "disagree": 0, "too_close_to_tell": 3}, "mean_difference": -0.364, "mean_absolute_difference_as_percent_of_the_mean_size": 16.2, "mean_absolute_difference_in_changes_between_members_as_percent_of_their_mean_size": 29.7}}}, {"quantity": "the film's energy over the compound's usual crystal, against free NH3 and H2O at 0 K, in meV per cation", "methods_and_checks": ["Single points, in VASP unless another code is named, on r²SCAN+rVV10 structures that the learned potential PET-MAD searched, at 0 K with static nuclei. One-shot HSE06 is HSE06's energy and levels on r²SCAN+rVV10's orbitals, without self-consistency. It hasn't been checked against measurements. A search with twice the effort, from another seed, found a lower form, by over 0.02 J/m², in 3 of 34 films with an ending or moved ions that keep their phase. The largest gain was 0.09 J/m², or 8% of their mean surface energy. The records give the forms so found, but a film with no such start may have missed as much."], "members": [{"member": "monoclinic (P2₁/c), (-101)", "r²SCAN+rVV10": 592.8, "r²SCAN": 536.4, "PBEsol": 501.7, "LDA": 559.2, "one-shot HSE06": 498.1, "HSE06": 498.1}, {"member": "monoclinic (P2₁/c), (011)", "r²SCAN+rVV10": 663.9, "r²SCAN": 605.3, "PBEsol": 567.1, "LDA": 629.2, "one-shot HSE06": 566.6, "HSE06": 567.0}, {"member": "monoclinic (P2₁/c), (110)", "r²SCAN+rVV10": 664.4, "r²SCAN": 602.3, "PBEsol": 551.7, "LDA": 607.2, "one-shot HSE06": 556.3, "HSE06": 555.9}, {"member": "polar orthorhombic (Pca2₁), (011)", "note": "A film that we count as having left this phase is 0.33 J/m² lower in r²SCAN+rVV10. Its faces have over 11 μC/cm² of uncancelled charge. Any faces with which it leaves its phase are passed over, so its faces needn't be those that it has at other thicknesses. The bare film that its change counts from is only metastable, 0.37 J/m² over one that has left the phase, in r²SCAN+rVV10.", "r²SCAN+rVV10": 744.7, "r²SCAN": 691.8, "PBEsol": 641.7, "LDA": 695.9, "one-shot HSE06": 656.3, "HSE06": 656.1}, {"member": "polar orthorhombic (Pca2₁), (101)", "note": "A film that we count as having left this phase is 0.14 J/m² lower in r²SCAN+rVV10. Its faces have over 11 μC/cm² of uncancelled charge. Any faces with which it leaves its phase are passed over, so its faces needn't be those that it has at other thicknesses. The bare film that its change counts from is only metastable, 0.24 J/m² over one that has left the phase, in r²SCAN+rVV10.", "r²SCAN+rVV10": 773.7, "r²SCAN": 722.9, "PBEsol": 671.9, "LDA": 723.2, "one-shot HSE06": 684.4, "HSE06": 684.3}, {"member": "polar orthorhombic (Pca2₁), (110)", "r²SCAN+rVV10": 727.2, "r²SCAN": 679.6, "PBEsol": 631.0, "LDA": 673.0, "one-shot HSE06": 645.6, "HSE06": 645.6}, {"member": "tetragonal (P4₂/nmc), (100)", "note": "A film that we count as having left this phase is 0.10 J/m² lower in r²SCAN+rVV10.", "r²SCAN+rVV10": 702.6, "r²SCAN": 655.1, "PBEsol": 604.9, "LDA": 658.8, "one-shot HSE06": 627.6, "HSE06": 626.0}, {"member": "tetragonal (P4₂/nmc), (112)", "note": "The bare film that its change counts from is only metastable, 0.11 J/m² over one that has left the phase, in r²SCAN+rVV10.", "r²SCAN+rVV10": 726.1, "r²SCAN": 678.7, "PBEsol": 627.0, "LDA": 678.0, "one-shot HSE06": 648.1, "HSE06": 647.1}], "agreement": {"margin": 3.0, "all methods": {"on_each_member's_sign": {"agree": 8, "disagree": 0}, "on_each_pair's_order": {"agree": 26, "disagree": 1, "too_close_to_tell": 1}}, "r²SCAN against r²SCAN+rVV10": {"on_each_member's_sign": {"agree": 8, "disagree": 0}, "on_each_pair's_order": {"agree": 26, "disagree": 0, "too_close_to_tell": 2}, "mean_difference": -52.9, "mean_absolute_difference_as_percent_of_the_mean_size": 7.6, "mean_absolute_difference_in_changes_between_members_as_percent_of_their_mean_size": 9.9}, "PBEsol against r²SCAN+rVV10": {"on_each_member's_sign": {"agree": 8, "disagree": 0}, "on_each_pair's_order": {"agree": 26, "disagree": 0, "too_close_to_tell": 2}, "mean_difference": -99.8, "mean_absolute_difference_as_percent_of_the_mean_size": 14.3, "mean_absolute_difference_in_changes_between_members_as_percent_of_their_mean_size": 10.7}, "LDA against r²SCAN+rVV10": {"on_each_member's_sign": {"agree": 8, "disagree": 0}, "on_each_pair's_order": {"agree": 26, "disagree": 0, "too_close_to_tell": 2}, "mean_difference": -46.4, "mean_absolute_difference_as_percent_of_the_mean_size": 6.6, "mean_absolute_difference_in_changes_between_members_as_percent_of_their_mean_size": 15.1}, "one-shot HSE06 against r²SCAN+rVV10": {"on_each_member's_sign": {"agree": 8, "disagree": 0}, "on_each_pair's_order": {"agree": 26, "disagree": 0, "too_close_to_tell": 2}, "mean_difference": -89.1, "mean_absolute_difference_as_percent_of_the_mean_size": 12.7, "mean_absolute_difference_in_changes_between_members_as_percent_of_their_mean_size": 19.6}, "HSE06 against r²SCAN+rVV10": {"on_each_member's_sign": {"agree": 8, "disagree": 0}, "on_each_pair's_order": {"agree": 26, "disagree": 0, "too_close_to_tell": 2}, "mean_difference": -89.4, "mean_absolute_difference_as_percent_of_the_mean_size": 12.8, "mean_absolute_difference_in_changes_between_members_as_percent_of_their_mean_size": 18.7}}}, {"quantity": "the film's gap, in eV", "methods_and_checks": ["Single points, in VASP unless another code is named, on r²SCAN+rVV10 structures that the learned potential PET-MAD searched, at 0 K with static nuclei. One-shot HSE06 is HSE06's energy and levels on r²SCAN+rVV10's orbitals, without self-consistency. The crystals' ionisation energies in HSE06, one-shot or self-consistent, against 9 from photoemission on oxides and GaN: 7% off on average (our mark is 10%), and 3 are too large in size; the changes between them are 71% off (mark 50%), and 24 of 27 go the right way. This missed our marks. A search with twice the effort, from another seed, found a lower form, by over 0.02 J/m², in 3 of 34 films with an ending or moved ions that keep their phase. The largest gain was 0.09 J/m², or 8% of their mean surface energy. The records give the forms so found, but a film with no such start may have missed as much. With hydrogen on the faces, the levels depend on which of several nearly tied arrangements is lowest. In 33 of our first 94 watered films with several forms, those within 0.1 eV of each other differed by over 0.5 eV in the vacuum's step, and by up to 1.9 eV, or 30% of an ionisation energy. One-shot gaps are wider than self-consistent ones by 10% in TiO2, 32% in CeO2, and within 5% of them in our other compounds that had both."], "members": [{"member": "monoclinic (P2₁/c), (-101)", "r²SCAN+rVV10": 3.57, "one-shot HSE06": 4.61, "HSE06": 4.53}, {"member": "monoclinic (P2₁/c), (011)", "r²SCAN+rVV10": 3.93, "one-shot HSE06": 5.02, "HSE06": 4.95}, {"member": "monoclinic (P2₁/c), (110)", "r²SCAN+rVV10": 3.9, "one-shot HSE06": 4.95, "HSE06": 4.81}, {"member": "polar orthorhombic (Pca2₁), (011)", "note": "A film that we count as having left this phase is 0.33 J/m² lower in r²SCAN+rVV10. Its faces have over 11 μC/cm² of uncancelled charge. Any faces with which it leaves its phase are passed over, so its faces needn't be those that it has at other thicknesses. The bare film that its change counts from is only metastable, 0.37 J/m² over one that has left the phase, in r²SCAN+rVV10.", "r²SCAN+rVV10": 3.12, "one-shot HSE06": 4.23, "HSE06": 4.07}, {"member": "polar orthorhombic (Pca2₁), (101)", "note": "A film that we count as having left this phase is 0.14 J/m² lower in r²SCAN+rVV10. Its faces have over 11 μC/cm² of uncancelled charge. Any faces with which it leaves its phase are passed over, so its faces needn't be those that it has at other thicknesses. The bare film that its change counts from is only metastable, 0.24 J/m² over one that has left the phase, in r²SCAN+rVV10.", "r²SCAN+rVV10": 2.77, "one-shot HSE06": 3.9, "HSE06": 3.7}, {"member": "polar orthorhombic (Pca2₁), (110)", "r²SCAN+rVV10": 3.79, "one-shot HSE06": 4.83, "HSE06": 4.76}, {"member": "tetragonal (P4₂/nmc), (100)", "note": "A film that we count as having left this phase is 0.10 J/m² lower in r²SCAN+rVV10.", "r²SCAN+rVV10": 3.89, "one-shot HSE06": 5.01, "HSE06": 4.92}, {"member": "tetragonal (P4₂/nmc), (112)", "note": "The bare film that its change counts from is only metastable, 0.11 J/m² over one that has left the phase, in r²SCAN+rVV10.", "r²SCAN+rVV10": 3.96, "one-shot HSE06": 5.13, "HSE06": 5.03}], "agreement": {"margin": 0.05, "all methods": {"on_each_member's_sign": {"agree": 8, "disagree": 0}, "on_each_pair's_order": {"agree": 23, "disagree": 0, "too_close_to_tell": 5}}, "one-shot HSE06 against r²SCAN+rVV10": {"on_each_member's_sign": {"agree": 8, "disagree": 0}, "on_each_pair's_order": {"agree": 24, "disagree": 0, "too_close_to_tell": 4}, "mean_difference": 1.09, "mean_absolute_difference_as_percent_of_the_mean_size": 30.2, "mean_absolute_difference_in_changes_between_members_as_percent_of_their_mean_size": 11.8}, "HSE06 against r²SCAN+rVV10": {"on_each_member's_sign": {"agree": 8, "disagree": 0}, "on_each_pair's_order": {"agree": 23, "disagree": 0, "too_close_to_tell": 5}, "mean_difference": 0.98, "mean_absolute_difference_as_percent_of_the_mean_size": 27.1, "mean_absolute_difference_in_changes_between_members_as_percent_of_their_mean_size": 13.7}}}, {"quantity": "the crystal's ionisation energy through the film's faces, as their mean, in eV", "methods_and_checks": ["Single points, in VASP unless another code is named, on r²SCAN+rVV10 structures that the learned potential PET-MAD searched, at 0 K with static nuclei. One-shot HSE06 is HSE06's energy and levels on r²SCAN+rVV10's orbitals, without self-consistency. The crystals' ionisation energies in HSE06, one-shot or self-consistent, against 9 from photoemission on oxides and GaN: 7% off on average (our mark is 10%), and 3 are too large in size; the changes between them are 71% off (mark 50%), and 24 of 27 go the right way. This missed our marks. A search with twice the effort, from another seed, found a lower form, by over 0.02 J/m², in 3 of 34 films with an ending or moved ions that keep their phase. The largest gain was 0.09 J/m², or 8% of their mean surface energy. The records give the forms so found, but a film with no such start may have missed as much. With hydrogen on the faces, the levels depend on which of several nearly tied arrangements is lowest. In 33 of our first 94 watered films with several forms, those within 0.1 eV of each other differed by over 0.5 eV in the vacuum's step, and by up to 1.9 eV, or 30% of an ionisation energy. One-shot gaps are wider than self-consistent ones by 10% in TiO2, 32% in CeO2, and within 5% of them in our other compounds that had both."], "members": [{"member": "monoclinic (P2₁/c), (-101)", "r²SCAN+rVV10": 6.32, "one-shot HSE06": 7.06, "HSE06": 7.01}, {"member": "monoclinic (P2₁/c), (011)", "r²SCAN+rVV10": 6.33, "one-shot HSE06": 7.06, "HSE06": 6.98}, {"member": "monoclinic (P2₁/c), (110)", "r²SCAN+rVV10": 5.82, "one-shot HSE06": 6.55, "HSE06": 6.47}, {"member": "polar orthorhombic (Pca2₁), (011)", "note": "A film that we count as having left this phase is 0.33 J/m² lower in r²SCAN+rVV10. Its faces have over 11 μC/cm² of uncancelled charge. Any faces with which it leaves its phase are passed over, so its faces needn't be those that it has at other thicknesses. The bare film that its change counts from is only metastable, 0.37 J/m² over one that has left the phase, in r²SCAN+rVV10."}, {"member": "polar orthorhombic (Pca2₁), (101)", "note": "A film that we count as having left this phase is 0.14 J/m² lower in r²SCAN+rVV10. Its faces have over 11 μC/cm² of uncancelled charge. Any faces with which it leaves its phase are passed over, so its faces needn't be those that it has at other thicknesses. The bare film that its change counts from is only metastable, 0.24 J/m² over one that has left the phase, in r²SCAN+rVV10."}, {"member": "polar orthorhombic (Pca2₁), (110)", "r²SCAN+rVV10": 6.02, "one-shot HSE06": 6.77, "HSE06": 6.69}, {"member": "tetragonal (P4₂/nmc), (100)", "note": "A film that we count as having left this phase is 0.10 J/m² lower in r²SCAN+rVV10.", "r²SCAN+rVV10": 6.51, "one-shot HSE06": 7.22, "HSE06": 7.12}, {"member": "tetragonal (P4₂/nmc), (112)", "note": "The bare film that its change counts from is only metastable, 0.11 J/m² over one that has left the phase, in r²SCAN+rVV10.", "r²SCAN+rVV10": 6.54, "one-shot HSE06": 7.26, "HSE06": 7.17}], "agreement": {"margin": 0.05, "all methods": {"on_each_member's_sign": {"agree": 6, "disagree": 0}, "on_each_pair's_order": {"agree": 13, "disagree": 0, "too_close_to_tell": 2}}, "one-shot HSE06 against r²SCAN+rVV10": {"on_each_member's_sign": {"agree": 6, "disagree": 0}, "on_each_pair's_order": {"agree": 13, "disagree": 0, "too_close_to_tell": 2}, "mean_difference": 0.73, "mean_absolute_difference_as_percent_of_the_mean_size": 11.7, "mean_absolute_difference_in_changes_between_members_as_percent_of_their_mean_size": 5.1}, "HSE06 against r²SCAN+rVV10": {"on_each_member's_sign": {"agree": 6, "disagree": 0}, "on_each_pair's_order": {"agree": 13, "disagree": 0, "too_close_to_tell": 2}, "mean_difference": 0.65, "mean_absolute_difference_as_percent_of_the_mean_size": 10.4, "mean_absolute_difference_in_changes_between_members_as_percent_of_their_mean_size": 10.2}}}, {"quantity": "the energy of the change from the bare film, against free NH3 and H2O at 0 K, in eV for each (O replaced by NH)", "methods_and_checks": ["Single points, in VASP unless another code is named, on r²SCAN+rVV10 structures that the learned potential PET-MAD searched, at 0 K with static nuclei. One-shot HSE06 is HSE06's energy and levels on r²SCAN+rVV10's orbitals, without self-consistency. It hasn't been checked against measurements. A search with twice the effort, from another seed, found a lower form, by over 0.02 J/m², in 3 of 34 films with an ending or moved ions that keep their phase. The largest gain was 0.09 J/m², or 8% of their mean surface energy. The records give the forms so found, but a film with no such start may have missed as much."], "members": [{"member": "monoclinic (P2₁/c), (-101)", "r²SCAN+rVV10": 1.09, "r²SCAN": 1.055, "PBEsol": 1.051, "LDA": 1.124, "one-shot HSE06": 0.966, "HSE06": 0.967}, {"member": "monoclinic (P2₁/c), (011)", "r²SCAN+rVV10": 1.046, "r²SCAN": 1.08, "PBEsol": 1.009, "LDA": 1.034, "one-shot HSE06": 1.014, "HSE06": 1.018}, {"member": "monoclinic (P2₁/c), (110)", "r²SCAN+rVV10": 1.198, "r²SCAN": 1.23, "PBEsol": 1.112, "LDA": 1.097, "one-shot HSE06": 1.149, "HSE06": 1.15}, {"member": "polar orthorhombic (Pca2₁), (011)", "note": "A film that we count as having left this phase is 0.33 J/m² lower in r²SCAN+rVV10. Its faces have over 11 μC/cm² of uncancelled charge. Any faces with which it leaves its phase are passed over, so its faces needn't be those that it has at other thicknesses. The bare film that its change counts from is only metastable, 0.37 J/m² over one that has left the phase, in r²SCAN+rVV10.", "r²SCAN+rVV10": 1.105, "r²SCAN": 1.144, "PBEsol": 1.001, "LDA": 0.991, "one-shot HSE06": 1.05, "HSE06": 1.051}, {"member": "polar orthorhombic (Pca2₁), (101)", "note": "A film that we count as having left this phase is 0.14 J/m² lower in r²SCAN+rVV10. Its faces have over 11 μC/cm² of uncancelled charge. Any faces with which it leaves its phase are passed over, so its faces needn't be those that it has at other thicknesses. The bare film that its change counts from is only metastable, 0.24 J/m² over one that has left the phase, in r²SCAN+rVV10.", "r²SCAN+rVV10": 0.951, "r²SCAN": 0.983, "PBEsol": 0.829, "LDA": 0.784, "one-shot HSE06": 0.856, "HSE06": 0.858}, {"member": "polar orthorhombic (Pca2₁), (110)", "r²SCAN+rVV10": 1.167, "r²SCAN": 1.201, "PBEsol": 1.089, "LDA": 1.068, "one-shot HSE06": 1.113, "HSE06": 1.115}, {"member": "tetragonal (P4₂/nmc), (112)", "note": "The bare film that its change counts from is only metastable, 0.11 J/m² over one that has left the phase, in r²SCAN+rVV10.", "r²SCAN+rVV10": 0.916, "r²SCAN": 0.969, "PBEsol": 0.774, "LDA": 0.747, "one-shot HSE06": 0.874, "HSE06": 0.872}], "agreement": {"margin": 0.03, "all methods": {"on_each_member's_sign": {"agree": 7, "disagree": 0}, "on_each_pair's_order": {"agree": 14, "disagree": 4, "too_close_to_tell": 3}}, "r²SCAN against r²SCAN+rVV10": {"on_each_member's_sign": {"agree": 7, "disagree": 0}, "on_each_pair's_order": {"agree": 17, "disagree": 0, "too_close_to_tell": 4}, "mean_difference": 0.027, "mean_absolute_difference_as_percent_of_the_mean_size": 3.5, "mean_absolute_difference_in_changes_between_members_as_percent_of_their_mean_size": 20.9}, "PBEsol against r²SCAN+rVV10": {"on_each_member's_sign": {"agree": 7, "disagree": 0}, "on_each_pair's_order": {"agree": 18, "disagree": 0, "too_close_to_tell": 3}, "mean_difference": -0.0869, "mean_absolute_difference_as_percent_of_the_mean_size": 8.1, "mean_absolute_difference_in_changes_between_members_as_percent_of_their_mean_size": 37.9}, "LDA against r²SCAN+rVV10": {"on_each_member's_sign": {"agree": 7, "disagree": 0}, "on_each_pair's_order": {"agree": 16, "disagree": 2, "too_close_to_tell": 3}, "mean_difference": -0.0897, "mean_absolute_difference_as_percent_of_the_mean_size": 9.3, "mean_absolute_difference_in_changes_between_members_as_percent_of_their_mean_size": 69.9}, "one-shot HSE06 against r²SCAN+rVV10": {"on_each_member's_sign": {"agree": 7, "disagree": 0}, "on_each_pair's_order": {"agree": 18, "disagree": 1, "too_close_to_tell": 2}, "mean_difference": -0.0644, "mean_absolute_difference_as_percent_of_the_mean_size": 6.0, "mean_absolute_difference_in_changes_between_members_as_percent_of_their_mean_size": 29.0}, "HSE06 against r²SCAN+rVV10": {"on_each_member's_sign": {"agree": 7, "disagree": 0}, "on_each_pair's_order": {"agree": 18, "disagree": 1, "too_close_to_tell": 2}, "mean_difference": -0.0631, "mean_absolute_difference_as_percent_of_the_mean_size": 5.9, "mean_absolute_difference_in_changes_between_members_as_percent_of_their_mean_size": 29.1}}}, {"quantity": "the mean surface stress, in N/m", "methods_and_checks": ["Single points, in VASP unless another code is named, on r²SCAN+rVV10 structures that the learned potential PET-MAD searched, at 0 K with static nuclei. One-shot HSE06 is HSE06's energy and levels on r²SCAN+rVV10's orbitals, without self-consistency. It hasn't been checked against measurements. A search with twice the effort, from another seed, found a lower form, by over 0.02 J/m², in 3 of 34 films with an ending or moved ions that keep their phase. The largest gain was 0.09 J/m², or 8% of their mean surface energy. The records give the forms so found, but a film with no such start may have missed as much."], "members": [{"member": "monoclinic (P2₁/c), (-101)", "r²SCAN+rVV10": 1.16}, {"member": "monoclinic (P2₁/c), (011)", "r²SCAN+rVV10": 0.84}, {"member": "monoclinic (P2₁/c), (110)", "r²SCAN+rVV10": -0.85}, {"member": "polar orthorhombic (Pca2₁), (011)", "note": "A film that we count as having left this phase is 0.33 J/m² lower in r²SCAN+rVV10. Its faces have over 11 μC/cm² of uncancelled charge. Any faces with which it leaves its phase are passed over, so its faces needn't be those that it has at other thicknesses. The bare film that its change counts from is only metastable, 0.37 J/m² over one that has left the phase, in r²SCAN+rVV10."}, {"member": "polar orthorhombic (Pca2₁), (101)", "note": "A film that we count as having left this phase is 0.14 J/m² lower in r²SCAN+rVV10. Its faces have over 11 μC/cm² of uncancelled charge. Any faces with which it leaves its phase are passed over, so its faces needn't be those that it has at other thicknesses. The bare film that its change counts from is only metastable, 0.24 J/m² over one that has left the phase, in r²SCAN+rVV10."}, {"member": "polar orthorhombic (Pca2₁), (110)", "r²SCAN+rVV10": -1.13}, {"member": "tetragonal (P4₂/nmc), (100)", "note": "A film that we count as having left this phase is 0.10 J/m² lower in r²SCAN+rVV10.", "r²SCAN+rVV10": 4.39}, {"member": "tetragonal (P4₂/nmc), (112)", "note": "The bare film that its change counts from is only metastable, 0.11 J/m² over one that has left the phase, in r²SCAN+rVV10.", "r²SCAN+rVV10": 2.54}]}, {"quantity": "the vacuum's level beside the polarisation's negative face, over that beside its positive one, in eV", "methods_and_checks": ["Single points, in VASP unless another code is named, on r²SCAN+rVV10 structures that the learned potential PET-MAD searched, at 0 K with static nuclei. One-shot HSE06 is HSE06's energy and levels on r²SCAN+rVV10's orbitals, without self-consistency. It hasn't been checked against measurements. A search with twice the effort, from another seed, found a lower form, by over 0.02 J/m², in 3 of 34 films with an ending or moved ions that keep their phase. The largest gain was 0.09 J/m², or 8% of their mean surface energy. The records give the forms so found, but a film with no such start may have missed as much. With hydrogen on the faces, the levels depend on which of several nearly tied arrangements is lowest. In 33 of our first 94 watered films with several forms, those within 0.1 eV of each other differed by over 0.5 eV in the vacuum's step, and by up to 1.9 eV, or 30% of an ionisation energy."], "members": [{"member": "polar orthorhombic (Pca2₁), (011)", "note": "A film that we count as having left this phase is 0.33 J/m² lower in r²SCAN+rVV10. Its faces have over 11 μC/cm² of uncancelled charge. Any faces with which it leaves its phase are passed over, so its faces needn't be those that it has at other thicknesses. The bare film that its change counts from is only metastable, 0.37 J/m² over one that has left the phase, in r²SCAN+rVV10.", "r²SCAN+rVV10": 1.07, "r²SCAN": 1.07, "PBEsol": 0.98, "LDA": 1.0}, {"member": "polar orthorhombic (Pca2₁), (101)", "note": "A film that we count as having left this phase is 0.14 J/m² lower in r²SCAN+rVV10. Its faces have over 11 μC/cm² of uncancelled charge. Any faces with which it leaves its phase are passed over, so its faces needn't be those that it has at other thicknesses. The bare film that its change counts from is only metastable, 0.24 J/m² over one that has left the phase, in r²SCAN+rVV10.", "r²SCAN+rVV10": 1.6, "r²SCAN": 1.61, "PBEsol": 1.49, "LDA": 1.52}], "agreement": {"margin": 0.05, "all methods": {"on_each_member's_sign": {"agree": 2, "disagree": 0}, "on_each_pair's_order": {"agree": 1, "disagree": 0}}, "r²SCAN against r²SCAN+rVV10": {"on_each_member's_sign": {"agree": 2, "disagree": 0}, "on_each_pair's_order": {"agree": 1, "disagree": 0}, "mean_difference": 0.005, "mean_absolute_difference_as_percent_of_the_mean_size": 0.4, "mean_absolute_difference_in_changes_between_members_as_percent_of_their_mean_size": 1.9}, "PBEsol against r²SCAN+rVV10": {"on_each_member's_sign": {"agree": 2, "disagree": 0}, "on_each_pair's_order": {"agree": 1, "disagree": 0}, "mean_difference": -0.1, "mean_absolute_difference_as_percent_of_the_mean_size": 7.5, "mean_absolute_difference_in_changes_between_members_as_percent_of_their_mean_size": 3.8}, "LDA against r²SCAN+rVV10": {"on_each_member's_sign": {"agree": 2, "disagree": 0}, "on_each_pair's_order": {"agree": 1, "disagree": 0}, "mean_difference": -0.075, "mean_absolute_difference_as_percent_of_the_mean_size": 5.6, "mean_absolute_difference_in_changes_between_members_as_percent_of_their_mean_size": 1.9}}}, {"quantity": "the polar shift in the film's middle, as a percentage of the crystal's", "methods_and_checks": ["Single points, in VASP unless another code is named, on r²SCAN+rVV10 structures that the learned potential PET-MAD searched, at 0 K with static nuclei. One-shot HSE06 is HSE06's energy and levels on r²SCAN+rVV10's orbitals, without self-consistency. It hasn't been checked against measurements. A search with twice the effort, from another seed, found a lower form, by over 0.02 J/m², in 3 of 34 films with an ending or moved ions that keep their phase. The largest gain was 0.09 J/m², or 8% of their mean surface energy. The records give the forms so found, but a film with no such start may have missed as much. With hydrogen on the faces, the levels depend on which of several nearly tied arrangements is lowest. In 33 of our first 94 watered films with several forms, those within 0.1 eV of each other differed by over 0.5 eV in the vacuum's step, and by up to 1.9 eV, or 30% of an ionisation energy."], "members": [{"member": "polar orthorhombic (Pca2₁), (011)", "note": "A film that we count as having left this phase is 0.33 J/m² lower in r²SCAN+rVV10. Its faces have over 11 μC/cm² of uncancelled charge. Any faces with which it leaves its phase are passed over, so its faces needn't be those that it has at other thicknesses. The bare film that its change counts from is only metastable, 0.37 J/m² over one that has left the phase, in r²SCAN+rVV10.", "r²SCAN+rVV10": 36.0}, {"member": "polar orthorhombic (Pca2₁), (101)", "note": "A film that we count as having left this phase is 0.14 J/m² lower in r²SCAN+rVV10. Its faces have over 11 μC/cm² of uncancelled charge. Any faces with which it leaves its phase are passed over, so its faces needn't be those that it has at other thicknesses. The bare film that its change counts from is only metastable, 0.24 J/m² over one that has left the phase, in r²SCAN+rVV10.", "r²SCAN+rVV10": 54.0}, {"member": "polar orthorhombic (Pca2₁), (110)", "r²SCAN+rVV10": 98.0}]}]}